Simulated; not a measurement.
{"formula": "Ag2CO3", "space_group": "P2_1/m", "property": "shifts of the vibrations at Γ with pressure", "method": {"name": "harmonic modes at Γ, from force constants by perturbation theory in r²SCAN, in cells with 2% less and more volume, with the shape and atoms relaxed", "program": "The DFT code, with our own scripts for the modes and their slopes", "known_error": "In our tests on 14 insulators without moments, half of 62 measured slopes, all under 10 cm⁻¹ per GPa, were met within 0.4, and nine in ten within 1.1."}, "notes": ["A Grüneisen parameter is −d ln ν/d ln V, and a slope is that times the frequency over the bulk modulus, both at zero pressure and 0 K.", "Under 50 cm⁻¹ neither a Grüneisen parameter nor a slope counts as a value, since a small error in the forces can change them much.", "In our tests, two codes' Grüneisen parameters differed by up to 0.15 for lines above 170 cm⁻¹, and mostly by up to 0.4 for those from 90 to 150, and none under 90 was compared. For a line near 90 cm⁻¹ that pressure softens fast, they were −5.9 and −4.4.", "Polar modes are taken at their transverse frequencies.", "The cell's angles change too, so the axes' changes needn't add up to the volume's.", "The remaining notes are on the crystal's structure and ground state.", "r²SCAN puts Cu's and Ag's filled d levels too high, so such a compound's gap is typically 0.8 to 1.5 eV too narrow, and can close."], "caution": "Some of these results are doubtful; see the notes after them.", "values": {"highest_mode_slope_cm-1_per_GPa": 6.9, "highest_mode_gruneisen_parameter": 0.21, "least_gruneisen_parameter_of_modes_from_50_cm-1": -0.2, "modes": [{"frequency_cm-1": 17, "symmetry": "Au", "allowed_in": "infrared", "gruneisen_parameter": null, "slope_cm-1_per_GPa": null, "kinetic_energy_and_motion": "Ag 97%"}, {"frequency_cm-1": 50, "symmetry": "Au", "allowed_in": "infrared", "gruneisen_parameter": null, "slope_cm-1_per_GPa": null, "kinetic_energy_and_motion": "Ag 92%"}, {"frequency_cm-1": 53, "symmetry": "Ag", "allowed_in": "Raman", "gruneisen_parameter": 2.2, "slope_cm-1_per_GPa": 2.5, "kinetic_energy_and_motion": "Ag 53%, O 38%"}, {"frequency_cm-1": 62, "symmetry": "Bg", "allowed_in": "Raman", "gruneisen_parameter": 3.7, "slope_cm-1_per_GPa": 4.9, "kinetic_energy_and_motion": "Ag 100%"}, {"frequency_cm-1": 68, "symmetry": "Bu", "allowed_in": "infrared", "gruneisen_parameter": -0.1, "slope_cm-1_per_GPa": -0.2, "kinetic_energy_and_motion": "O 58%, Ag 28%; shifts CO₃ groups"}, {"frequency_cm-1": 75, "symmetry": "Ag", "allowed_in": "Raman", "gruneisen_parameter": 2.9, "slope_cm-1_per_GPa": 4.7, "kinetic_energy_and_motion": "Ag 52%, O 39%"}, {"frequency_cm-1": 89, "symmetry": "Bg", "allowed_in": "Raman", "gruneisen_parameter": 0.5, "slope_cm-1_per_GPa": 1.0, "kinetic_energy_and_motion": "Ag 86%"}, {"frequency_cm-1": 108, "symmetry": "Bu", "allowed_in": "infrared", "gruneisen_parameter": 1.3, "slope_cm-1_per_GPa": 3.0, "kinetic_energy_and_motion": "Ag 74%, O 21%"}, {"frequency_cm-1": 123, "symmetry": "Au", "allowed_in": "infrared", "gruneisen_parameter": -0.2, "slope_cm-1_per_GPa": -0.7, "kinetic_energy_and_motion": "O 97%; turns CO₃ groups"}, {"frequency_cm-1": 124, "symmetry": "Ag", "allowed_in": "Raman", "gruneisen_parameter": 0.1, "slope_cm-1_per_GPa": 0.4, "kinetic_energy_and_motion": "Ag 68%, O 25%"}, {"frequency_cm-1": 128, "symmetry": "Bg", "allowed_in": "Raman", "gruneisen_parameter": 1.0, "slope_cm-1_per_GPa": 2.7, "kinetic_energy_and_motion": "O 63%, Ag 37%; turns CO₃ groups"}, {"frequency_cm-1": 132, "symmetry": "Ag", "allowed_in": "Raman", "gruneisen_parameter": 0.8, "slope_cm-1_per_GPa": 2.4, "kinetic_energy_and_motion": "Ag 84%"}, {"frequency_cm-1": 138, "symmetry": "Bu", "allowed_in": "infrared", "gruneisen_parameter": 0.0, "slope_cm-1_per_GPa": 0.0, "kinetic_energy_and_motion": "O 99%; turns CO₃ groups"}, {"frequency_cm-1": 146, "symmetry": "Bg", "allowed_in": "Raman", "gruneisen_parameter": 0.0, "slope_cm-1_per_GPa": 0.0, "kinetic_energy_and_motion": "Ag 62%, O 38%"}, {"frequency_cm-1": 146, "symmetry": "Ag", "allowed_in": "Raman", "gruneisen_parameter": 0.4, "slope_cm-1_per_GPa": 1.3, "kinetic_energy_and_motion": "O 93%; turns CO₃ groups"}, {"frequency_cm-1": 206, "symmetry": "Ag", "allowed_in": "Raman", "gruneisen_parameter": 0.74, "slope_cm-1_per_GPa": 3.3, "kinetic_energy_and_motion": "O 54%, Ag 35%; shifts CO₃ groups"}, {"frequency_cm-1": 249, "symmetry": "Bu", "allowed_in": "infrared", "gruneisen_parameter": 0.6, "slope_cm-1_per_GPa": 3.2, "kinetic_energy_and_motion": "O 49%, Ag 40%; shifts CO₃ groups"}, {"frequency_cm-1": 276, "symmetry": "Au", "allowed_in": "infrared", "gruneisen_parameter": 0.14, "slope_cm-1_per_GPa": 0.8, "kinetic_energy_and_motion": "O 77%, Ag 18%; stretches Ag–O"}, {"frequency_cm-1": 290, "symmetry": "Bg", "allowed_in": "Raman", "gruneisen_parameter": 0.33, "slope_cm-1_per_GPa": 2.1, "kinetic_energy_and_motion": "O 76%, C 21%; shifts CO₃ groups"}, {"frequency_cm-1": 292, "symmetry": "Au", "allowed_in": "infrared", "gruneisen_parameter": 0.07, "slope_cm-1_per_GPa": 0.5, "kinetic_energy_and_motion": "O 80%; stretches Ag–O"}, {"frequency_cm-1": 325, "symmetry": "Bg", "allowed_in": "Raman", "gruneisen_parameter": 0.06, "slope_cm-1_per_GPa": 0.4, "kinetic_energy_and_motion": "O 87%; turns CO₃ groups"}, {"frequency_cm-1": 715, "symmetry": "Bu", "allowed_in": "infrared", "gruneisen_parameter": 0.11, "slope_cm-1_per_GPa": 1.7, "kinetic_energy_and_motion": "O 93%; bends CO₃ groups"}, {"frequency_cm-1": 718, "symmetry": "Au", "allowed_in": "infrared", "gruneisen_parameter": 0.03, "slope_cm-1_per_GPa": 0.5, "kinetic_energy_and_motion": "O 95%; bends CO₃ groups"}, {"frequency_cm-1": 728, "symmetry": "Ag", "allowed_in": "Raman", "gruneisen_parameter": 0.1, "slope_cm-1_per_GPa": 1.6, "kinetic_energy_and_motion": "O 91%; bends CO₃ groups"}, {"frequency_cm-1": 729, "symmetry": "Bg", "allowed_in": "Raman", "gruneisen_parameter": 0.02, "slope_cm-1_per_GPa": 0.3, "kinetic_energy_and_motion": "O 94%; bends CO₃ groups"}, {"frequency_cm-1": 787, "symmetry": "Ag", "allowed_in": "Raman", "gruneisen_parameter": -0.06, "slope_cm-1_per_GPa": -1.0, "kinetic_energy_and_motion": "C 79%, O 21%; bends CO₃ groups"}, {"frequency_cm-1": 787, "symmetry": "Bu", "allowed_in": "infrared", "gruneisen_parameter": -0.06, "slope_cm-1_per_GPa": -1.0, "kinetic_energy_and_motion": "C 80%, O 20%; bends CO₃ groups"}, {"frequency_cm-1": 1085, "symmetry": "Bu", "allowed_in": "infrared", "gruneisen_parameter": 0.11, "slope_cm-1_per_GPa": 2.5, "kinetic_energy_and_motion": "O 99%; stretches C–O symmetrically"}, {"frequency_cm-1": 1086, "symmetry": "Ag", "allowed_in": "Raman", "gruneisen_parameter": 0.12, "slope_cm-1_per_GPa": 2.9, "kinetic_energy_and_motion": "O 99%; stretches C–O symmetrically"}, {"frequency_cm-1": 1339, "symmetry": "Bu", "allowed_in": "infrared", "gruneisen_parameter": 0.16, "slope_cm-1_per_GPa": 4.5, "kinetic_energy_and_motion": "C 74%, O 26%; stretches C–O antisymmetrically"}, {"frequency_cm-1": 1362, "symmetry": "Ag", "allowed_in": "Raman", "gruneisen_parameter": 0.16, "slope_cm-1_per_GPa": 4.6, "kinetic_energy_and_motion": "C 72%, O 28%; stretches C–O antisymmetrically"}, {"frequency_cm-1": 1408, "symmetry": "Au", "allowed_in": "infrared", "gruneisen_parameter": 0.23, "slope_cm-1_per_GPa": 6.8, "kinetic_energy_and_motion": "C 75%, O 25%; stretches C–O antisymmetrically"}, {"frequency_cm-1": 1514, "symmetry": "Bg", "allowed_in": "Raman", "gruneisen_parameter": 0.21, "slope_cm-1_per_GPa": 6.9, "kinetic_energy_and_motion": "C 71%, O 29%; stretches C–O antisymmetrically"}], "bulk_modulus_GPa": 46, "percent_change_of_axes_for_1_percent_of_volume": {"a": 0.66, "b": 0.13, "c": 0.26}}, "structure": {"cell": {"a": 3.182, "b": 9.643, "c": 4.901, "beta": 93.57}, "sites": [["Ag", "4f", 0.2359, 0.0716, 0.2007], ["C", "2e", 0.7958, 0.25, 0.715], ["O", "2e", 0.9721, 0.25, 0.9607], ["O", "4f", 0.2915, 0.6348, 0.4066]], "relaxed_in": "r²SCAN", "starting_structure": "a measured one from the Crystallography Open Database"}, "ground_state": {"method": "r²SCAN", "program": "dft", "energy_above_hull_meV_per_atom": 0, "magnetic_order": "none"}, "notes_on_the_results": {"notes": ["The lowest frequency is too near zero to tell whether the crystal would distort, since for such a vibration a real one under 20 cm⁻¹ can't be told from an imaginary one.", "A separate calculation of its harmonic spectrum, by frozen waves, found no imaginary mode at its own wavevectors."]}, "run_times": {"this_property": ["r²SCAN relaxation in a fixed cell, 7 runs (12 atoms, 252 k-points): from 9 s (1 step) to 19 s (5 steps) on 16 vCPUs (AMD EPYC), summing to 1.8 min.", "r²SCAN DFPT Γ-point phonons with their ground state, 3 runs (12 atoms, 96 k-points): 22 to 24 s each on 16 vCPUs (AMD EPYC), summing to 69 s.", "Together these used 47 vCPU-minutes."]}}